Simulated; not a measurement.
{"series": "RuCl(CO)3* → Ru(CO)3* + Cl*, on the clean faces of conductors", "what_changes": "the face", "about": "These values are gathered from the members' own records, and the series may have further members that aren't given here. A pair of members is compared in the methods that have both. The methods disagree on it if two put it in opposite orders, each by more than any stated margin, and it's otherwise too close to tell if one is within that margin. Signs are counted likewise. A percentage is null where the mean size is within the margin. Agreement between methods doesn't show that they're right.", "quantities": [{"quantity": "the reaction's energy, in eV", "methods_and_checks": ["Plane-wave PAW DFT. rev-vdW-DF2 made the structures and vibrations, from starts that learned potentials proposed, and r²SCAN+rVV10, optB88-vdW and RPBE are single points on those structures. optB88-vdW is close kin to rev-vdW-DF2, so their agreement shows little, and RPBE has no dispersion, so it binds large fragments too weakly. A star marks what is adsorbed. Each fragment is alone in its cell on a clean face, where a film that grows is crowded and rough. Energies are electronic, with no zero-point energy unless they say so. Against 9 binding energies of H, O and small molecules on Ru, Rh and Ir, derived from measurements, the mean absolute error was 0.33 eV (29% of the mean size) in rev-vdW-DF2, 0.49 (43%) in r²SCAN+rVV10, 0.33 (29%) in optB88-vdW and 0.29 (25%) in RPBE. In rev-vdW-DF2, all of them were too strong. RPBE's error is mostly that of NH₃ and two alkanes, which it binds too weakly or not at all. In rev-vdW-DF2, 7 differences between them of over 0.2 eV (0.61 on average) were 25% off, and 100% had the right sign. So rev-vdW-DF2 missed our pass mark (0.2 eV and 25%, with differences under 50% off and 85% right in sign). Trends between faces are barely tested. No measured case had a halogen, a precursor or a large ligand, or was on Mo or a compound. In all 26 whole reactions that were checked against tabulated enthalpies (of metal halides, carbonyls and RuO₄), all four methods put the way from the gaseous precursor to the film too far uphill, by a mean 1.6 to 1.9 eV a molecule (47% to 57% of the mean size). Their spread doesn't show this error, and how it's shared among the steps is unknown."], "members": [{"member": "CsCl-type RuSi(110)", "rev-vdW-DF2": 0.06, "r²SCAN+rVV10": 0.1, "optB88-vdW": 0.1, "RPBE": -0.03}, {"member": "Ru(0001)", "note": "RuCl(CO)3* has a ligand that touches its Ru only by another atom than the usual C, which is 2.65 Å away. Ru(CO)3* has a ligand that touches its Ru only by another atom than the usual C, which is 2.60 Å away.", "rev-vdW-DF2": -0.16, "r²SCAN+rVV10": -0.17, "optB88-vdW": -0.1, "RPBE": -0.2}, {"member": "RuAl(100)", "rev-vdW-DF2": -1.3, "r²SCAN+rVV10": -1.23, "optB88-vdW": -1.36, "RPBE": -1.81}, {"member": "RuAl(110)", "rev-vdW-DF2": 0.15, "r²SCAN+rVV10": 0.18, "optB88-vdW": 0.14, "RPBE": 0.04}], "agreement": {"margin": 0.05, "all methods but RPBE": {"on_each_member's_sign": {"agree": 4, "disagree": 0}, "on_each_pair's_order": {"agree": 5, "disagree": 0, "too_close_to_tell": 1}}, "all methods": {"on_each_member's_sign": {"agree": 2, "disagree": 0, "too_close_to_tell": 2}, "on_each_pair's_order": {"agree": 5, "disagree": 0, "too_close_to_tell": 1}}, "r²SCAN+rVV10 against rev-vdW-DF2": {"on_each_member's_sign": {"agree": 4, "disagree": 0}, "on_each_pair's_order": {"agree": 6, "disagree": 0}, "mean_difference": 0.0325, "mean_absolute_difference_as_percent_of_the_mean_size": 9.0, "mean_absolute_difference_in_changes_between_members_as_percent_of_their_mean_size": 5.5}, "optB88-vdW against rev-vdW-DF2": {"on_each_member's_sign": {"agree": 4, "disagree": 0}, "on_each_pair's_order": {"agree": 5, "disagree": 0, "too_close_to_tell": 1}, "mean_difference": 0.0075, "mean_absolute_difference_as_percent_of_the_mean_size": 10.2, "mean_absolute_difference_in_changes_between_members_as_percent_of_their_mean_size": 9.0}, "RPBE against rev-vdW-DF2": {"on_each_member's_sign": {"agree": 2, "disagree": 0, "too_close_to_tell": 2}, "on_each_pair's_order": {"agree": 6, "disagree": 0}, "mean_difference": -0.188, "mean_absolute_difference_as_percent_of_the_mean_size": 44.9, "mean_absolute_difference_in_changes_between_members_as_percent_of_their_mean_size": 31.3}}}, {"quantity": "the barrier, as the rise from the reactants to the highest of them, the top and the products, in eV", "methods_and_checks": ["Plane-wave PAW DFT. rev-vdW-DF2 made the structures and vibrations, from starts that learned potentials proposed, and r²SCAN+rVV10, optB88-vdW and RPBE are single points on those structures. optB88-vdW is close kin to rev-vdW-DF2, so their agreement shows little, and RPBE has no dispersion, so it binds large fragments too weakly. A star marks what is adsorbed. Each fragment is alone in its cell on a clean face, where a film that grows is crowded and rough. Energies are electronic, with no zero-point energy unless they say so. Against 15 barriers of small molecules on Ru, Rh, Ir and NiAl, derived from measurements (three are those of functionals that match molecular beams, one of them RPBE), the mean absolute error was 0.41 eV (46% of the mean size) in rev-vdW-DF2, 0.50 (55%) in r²SCAN+rVV10, 0.35 (39%) in optB88-vdW and 0.16 (18%) in RPBE. On average rev-vdW-DF2 put the 7 from the gas 0.56 eV (77%) too low, the 5 splittings on the surface 0.29 eV (31%) too low and the 3 recombinations 0.28 eV (22%) too high. In rev-vdW-DF2, 29 differences between them of over 0.2 eV (0.87 on average) were 58% off, and 86% had the right sign. So rev-vdW-DF2 missed our pass mark (0.2 eV and 25%, with differences under 50% off and 85% right in sign). RPBE met it. Trends between faces are barely tested. No measured case had a halogen, a precursor or a large ligand, or was on Mo or a silicide. In all 26 whole reactions that were checked against tabulated enthalpies (of metal halides, carbonyls and RuO₄), all four methods put the way from the gaseous precursor to the film too far uphill, by a mean 1.6 to 1.9 eV a molecule (47% to 57% of the mean size). Their spread doesn't show this error, and how it's shared among the steps is unknown."], "members": [{"member": "CsCl-type RuSi(110)", "rev-vdW-DF2": 0.59, "r²SCAN+rVV10": 0.65, "optB88-vdW": 0.58, "RPBE": 0.37}, {"member": "Ru(0001)", "note": "RuCl(CO)3* has a ligand that touches its Ru only by another atom than the usual C, which is 2.65 Å away. Ru(CO)3* has a ligand that touches its Ru only by another atom than the usual C, which is 2.60 Å away.", "rev-vdW-DF2": 0.02, "r²SCAN+rVV10": 0.01, "optB88-vdW": 0.02, "RPBE": 0.03}, {"member": "RuAl(100)", "rev-vdW-DF2": 0.14, "r²SCAN+rVV10": 0.15, "optB88-vdW": 0.09, "RPBE": 0.0}, {"member": "RuAl(110)", "rev-vdW-DF2": 0.43, "r²SCAN+rVV10": 0.61, "optB88-vdW": 0.24, "RPBE": 0.04}], "agreement": {"margin": 0.05, "all methods but RPBE": {"on_each_member's_sign": {"agree": 3, "disagree": 0, "too_close_to_tell": 1}, "on_each_pair's_order": {"agree": 5, "disagree": 0, "too_close_to_tell": 1}}, "all methods": {"on_each_member's_sign": {"agree": 1, "disagree": 0, "too_close_to_tell": 3}, "on_each_pair's_order": {"agree": 2, "disagree": 0, "too_close_to_tell": 4}}, "r²SCAN+rVV10 against rev-vdW-DF2": {"on_each_member's_sign": {"agree": 3, "disagree": 0, "too_close_to_tell": 1}, "on_each_pair's_order": {"agree": 5, "disagree": 0, "too_close_to_tell": 1}, "mean_difference": 0.06, "mean_absolute_difference_as_percent_of_the_mean_size": 22.0, "mean_absolute_difference_in_changes_between_members_as_percent_of_their_mean_size": 31.0}, "optB88-vdW against rev-vdW-DF2": {"on_each_member's_sign": {"agree": 3, "disagree": 0, "too_close_to_tell": 1}, "on_each_pair's_order": {"agree": 6, "disagree": 0}, "mean_difference": -0.0625, "mean_absolute_difference_as_percent_of_the_mean_size": 21.2, "mean_absolute_difference_in_changes_between_members_as_percent_of_their_mean_size": 30.5}, "RPBE against rev-vdW-DF2": {"on_each_member's_sign": {"agree": 1, "disagree": 0, "too_close_to_tell": 3}, "on_each_pair's_order": {"agree": 3, "disagree": 0, "too_close_to_tell": 3}, "mean_difference": -0.185, "mean_absolute_difference_as_percent_of_the_mean_size": 64.4, "mean_absolute_difference_in_changes_between_members_as_percent_of_their_mean_size": 64.0}}}]}